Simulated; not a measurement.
{"formula": "Ti3CBi", "space_group": "Cmcm", "property": "Bader charges", "method": {"name": "r²SCAN, with Bader's analysis of the density", "program": "our DFT code", "known_error": "In our tests on over 100 crystals, our DFT code's and VASP's mean charges of an element differed by 0.01 e in the median, and by about 0.3 e at most, in perchlorates, where our DFT code's match a calculation with all the electrons."}, "notes": ["A Bader charge is not an oxidation state: in a salt it's usually smaller, and in an alloy it also counts how the atoms share the space.", "Our own script averages the atoms' charges, and gives any maximum of the density on a bond between two like atoms of a non-metal or metalloid to those atoms.", "Electrons between the atoms, as in an electride, count as an atom's unless the density has a maximum there.", "The values leave out spin–orbit coupling."], "structure": {"cell": {"a": 3.267, "b": 11.87, "c": 8.336}, "sites": [["Ti", "4c", 0, 0.0362, 0.25], ["Ti", "8f", 0, 0.3897, 0.0472], ["C", "4a", 0, 0, 0], ["Bi", "4c", 0, 0.742, 0.25]], "relaxed_in": "r²SCAN", "starting_structure": "a calculated one from the Open Quantum Materials Database"}, "values": {"mean_charges_e": {"Ti": 1.2, "C": -2.25, "Bi": -1.35}, "mean_basin_volumes_Å3": {"Ti": 11.7, "C": 14.5, "Bi": 31.1}}, "ground_state": {"method": "r²SCAN", "program": "our DFT code", "energy_above_hull_meV_per_atom": 0, "magnetic_order": "none"}, "run_times": {"this_property": ["Our DFT code, r²SCAN single point with Bader charges (10 atoms, 600 k-points): 32 s on 4 vCPUs (AMD EPYC)."]}}